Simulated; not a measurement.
{"formula": "NaBa4Pu3O12", "space_group": "C2/m", "property": "magnetic ground state among collinear orders", "method": {"name": "r²SCAN", "program": "dft", "known_error": "On compounds of Ce, Yb and the actinides in our tests, it told rightly whether a magnet has a net moment or is an antiferromagnet in 29 of 41, and gave moments to 30 of 43 that have no magnetic order."}, "notes": ["The moments are spins alone, and a site's is that within a sphere whose radius is about 0.4 of its atom's shortest bond.", "A label such as Pu2 counts that element's sites, in the structure's order.", "The values with spin–orbit coupling rest on a further run, with no atom moved and the spins started along c. All the others leave it out. A small change in an actinide's spin doesn't show that the coupling matters little.", "A partly filled 5f shell has several states in r²SCAN, and a calculation can end in one that is up to 0.1 eV per atom above the lowest, with another gap and another ranking of the magnetic orders. An order of the 5f electrons can distort a crystal far more here than it really does: in our tests it strained a cubic one by 3.5%.", "The moments on plutonium are the spins alone, without the orbital moment, which opposes the spin and is usually as large or larger. The real moments on plutonium, and their order, may be quite different, or they may vanish.", "r²SCAN puts the filled 5f levels of plutonium too high and the empty ones too low, so the real gap may be much wider than r²SCAN's, as it was by 1.5 to 2 eV in our tests of three dioxides."], "caution": "Some of these results are doubtful; see the notes after them.", "values": {"magnetic_order": "antiferromagnetic", "kind_of_order_is_decided_in_this_method": false, "net_moment_μB_per_formula_unit": 0.0, "site_moments_μB": {"Pu2": [2.67, -2.67], "Pu1": [2.67, -2.67], "O4": [0.04, -0.04], "O3": [0.1, -0.1], "O2": [0.12, -0.12]}, "with_spin_orbit": {"sizes_of_spin_moments_μB": {"Pu": 2.49}}, "without_it_on_the_same_k_points": {"sizes_of_spin_moments_μB": {"Pu": 2.67}}, "list_of_orders_from_another_structure_or_filling": [{"order": "spins opposed in none of the Pu2–Pu2 pairs at 4.33 Å and all of the Pu1–Pu2 pairs at 4.35 Å", "energy_meV_per_magnetic_atom": -9.5}, {"order": "spins opposed in all of the Pu2–Pu2 pairs at 4.33 Å and half of the Pu1–Pu2 pairs at 4.35 Å", "energy_meV_per_magnetic_atom": -7.3}, {"order": "spins opposed in all of the Pu2–Pu2 pairs at 4.33 Å and all of the Pu1–Pu2 pairs at 4.35 Å", "energy_meV_per_magnetic_atom": -6.7}, {"order": "the ground state's order (spins opposed in all of the Pu2–Pu2 pairs at 4.33 Å and none of the Pu1–Pu2 pairs at 4.35 Å)", "energy_meV_per_magnetic_atom": -5.6}, {"order": "parallel spins", "energy_meV_per_magnetic_atom": 0}]}, "structure": {"cell": {"a": 8.629, "b": 12.386, "c": 7.503, "beta": 125}, "sites": [["Na", "2a", 0, 0, 0], ["Ba", "2c", 0, 0, 0.5], ["Ba", "2d", 0, 0.5, 0.5], ["Ba", "4e", 0.25, 0.25, 0], ["Pu", "2b", 0, 0.5, 0], ["Pu", "4f", 0.25, 0.25, 0.5], ["O", "4h", 0, 0.2858, 0.5], ["O", "4i", 0.302, 0, 0.0556], ["O", "8j", 0.1045, 0.1381, 0.2703], ["O", "8j", 0.1614, 0.373, 0.2476]], "relaxed_in": "r²SCAN", "starting_structure": "a calculated one from the Alexandria database"}, "ground_state": {"method": "r²SCAN", "program": "dft", "energy_above_hull_meV_per_atom": 0}, "notes_on_the_results": {"notes": ["By their coarse meshes of k-points, the list's energies can be several meV off.", "The runs in the list of orders had another structure, spin state or filling of the orbitals than the ground state, so their energies don't measure the coupling of its spins.", "The crystal's relaxation began in space group Im-3m with 20 atoms in the primitive cell, and didn't keep that symmetry.", "The magnetic order is undecided, since the lowest states are too close to rank with confidence. One of them has a net moment of 3.0 μB per formula unit, and the values are for another. Spins are opposed in all of the Pu2–Pu2 pairs at 4.31 Å and in none of the Pu1–Pu2 pairs at 4.36 Å. The pairs that O bridges at over 140° are Pu–O–Pu at 4.31 Å (157°), all opposed; and Pu–O–Pu at 4.36 Å (163°), all parallel.", "This is the lowest state found from 19 collinear starts. The list's distances and energies, per Pu, are from rougher runs with fewer k-points, on one structure close to the final one. With the two compared states relaxed and with the full k-points, this state lies 7.0 meV per Pu below parallel spins. The order that is lowest in the list ends 0.6 meV per Pu above this one. The gap depends on the order: in r²SCAN and on the same k-points, another state, with a net moment of 3.0 μB per formula unit, has a gap that is 0.09 eV narrower. The list leaves out further states, from −6.2 up.", "The starting structure's symmetry leaves electrons in a partly filled degenerate level, so strains that split it were tried too, and led to this state.", "Parallel spins gain 356 meV per Pu on leaving the crystal's symmetry, under which the electrons share a degenerate level's orbitals equally. That comes from filling some of those orbitals rather than others, together with the distortion, and mostly from the filling if the atoms hardly move. The comparison of the orders allows for it.", "Spin–orbit coupling, which the search of orders leaves out, splits an f shell's levels by itself, so the real crystal may gain nothing by distorting."]}}